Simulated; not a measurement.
{"formula": "Zn2GeSiAs4", "space_group": "I-42m", "property": "electronic permittivity and Born charges", "method": {"name": "HSE06 perturbation theory, with the ions held, on the structure from r²SCAN", "program": "dft", "known_error": "In our tests of HSE06 on 19 crystals without moments, the electronic permittivity was typically 2% from the measured one, and at worst 35% too low."}, "notes": ["The structure's stability wasn't tested in HSE06."], "caution": "Some of these results are doubtful; see the notes after them.", "structure": {"cell": {"a": 5.563, "c": 11.353}, "sites": [["Zn", "4d", 0, 0.5, 0.25], ["Ge", "2a", 0, 0, 0], ["Si", "2b", 0, 0, 0.5], ["As", "8i", 0.2434, 0.2434, 0.3743]], "relaxed_in": "r²SCAN", "starting_structure": "a calculated one from the Alexandria database"}, "values": {"electronic_permittivity": null, "refractive_index": null, "principal_refractive_indices": null, "birefringence": null, "reflectance_below_the_gap": null, "electronic_polarisability_Å3_per_formula_unit": null, "electronic_permittivity_tensor": null, "born_charges_e": null}, "ground_state": {"method": "r²SCAN", "program": "dft", "energy_above_hull_meV_per_atom": 35, "magnetic_order": "none"}, "notes_on_the_results": {"notes": ["The numbers that follow are only as calculated, and are too unsure to count as results. The response to a field didn't converge with the k-points of our usual mesh, and no finer one was run.", "Electronic permittivity ε∞, with the ions held: 10.77 in the plane of a and b and 10.75 along c, with a mean of 10.76. Well below the gap and above the vibrations, the mean gives a refractive index of 3.281, and the birefringence is 0.004, with the lower index for a field along c.", "Born charges in e, as means over directions: Zn +1.67 (principal values +1.50, +1.50 and +2.01), Ge +1.99 (principal values +1.72, +2.12 and +2.12), Si +1.76 (principal values +1.47, +1.91 and +1.91), As −1.77 (principal values −2.10, −1.70 and −1.52).", "Where the gap without exact exchange is narrow or closed, as it is here, HSE06's electronic permittivity can be far off.", "The remaining notes are on the crystal's structure and ground state.", "In r²SCAN, a gap as narrow as this crystal's is often half the real one, or less."]}, "run_times": {"this_property": ["HSE06 single point (8 atoms, 75 k-points): 24 s on 16 vCPUs (AMD EPYC).", "HSE06 DFPT permittivity and Born charges with their ground state (8 atoms, 75 k-points): 9.8 min on 32 vCPUs (AMD EPYC).", "Together these used 5.3 vCPU-hours."]}}